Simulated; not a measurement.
{"formula": "Mg2NiPt", "space_group": "I4/mmm", "property": "optical response and colour of a metal", "method": {"name": "r²SCAN", "program": "dft", "known_error": "In our tests on 21 metals, its reflectance near 633 nm missed the measured one by 4 percentage points in the median, but by 19 to 28 in copper, TiN and AuAl₂, and in an earlier test by 38 in VN."}, "notes": ["The spectrum is that of independent particles, without local fields or spin–orbit coupling. The free electrons' damping isn't calculated, but taken as 0.1 eV. The transitions between bands are smeared by 0.1 eV, and their lifetimes, which would smooth peaks and dips, are left out.", "A reflectance is a flat surface's at normal incidence, and the colour is that of its mirror reflection in daylight. They and ε are means over polarisations. The film is free-standing and has that mean ε, and the sunlight is AM1.5G. The sphere is far smaller than the wavelength, and a value for a range is a mean over photon energy.", "The lowest plasmon is taken as the first energy at which ε₁ rises through zero with an ε₂ under 2, or under 5 if that zero is sharp. The strongest peak of energy loss can lie far higher. Over 8 eV ε₁ often grazes zero, so the plasmon can be many eV wide, and another zero could have counted. Its energy hasn't been tested against measurement."], "values": {"unscreened_plasma_energy_of_free_electrons_eV": 6.27, "least_unscreened_plasma_energy_over_polarisations_eV": 5.67, "polarisation_of_plasmon_and_onset": "along c", "lowest_plasmon_eV": 14.24, "interband_onset_eV": null, "reflectance_percent": {"450 nm": 58, "550 nm": 60, "633 nm": 63, "650 nm": 64}, "permittivity_at_633_nm": {"ε1": -8.6, "ε2": 15}, "interband_ε2": {"0.5 eV": 34, "0.75 eV": 38, "1 eV": 34, "1.25 eV": 26, "1.5 eV": 20, "2 eV": 15, "3 eV": 9.3, "5 eV": 5.0}, "plasmonic_quality_−ε1/ε2_at_633_nm": 0.56, "colour_CIELAB": {"L*": 82, "a*": 2, "b*": 2, "C*": 3}, "sunlight_absorbed_by_an_opaque_piece_percent": 32, "daylight_through_a_10_nm_film_percent": 29, "width_of_hyperbolic_range_eV": 0.0, "absorption_of_a_small_sphere_in_water_um2_per_um3": {"400 to 700 nm": 20, "700 to 1350 nm": 4.4}, "mean_interband_ε2_from_800_to_2500_nm": 31}, "structure": {"cell": {"a": 4.177, "c": 6.701}, "sites": [["Mg", "4d", 0, 0.5, 0.25], ["Ni", "2a", 0, 0, 0], ["Pt", "2b", 0, 0, 0.5]], "relaxed_in": "r²SCAN", "starting_structure": "a calculated one from the Alexandria database"}, "ground_state": {"method": "r²SCAN", "program": "dft", "energy_above_hull_meV_per_atom": 43, "magnetic_order": "none"}, "notes_on_the_results": {"notes": ["The free electrons' plasma energy is 6.27 eV (5.7 across c and 7.3 along c). The plasmon is given for light polarised along c, where the crystal conducts best. That polarisation's ε₁ first rises through zero at 7.08 eV, but with an ε₂ of 2.8 that is too damped to count as a plasmon. With such a loss a zero counts only if its width is under a fifth of its energy, and this one's width is 6.17 eV. The lowest zero that is sharp, or has little loss, is the plasmon at 14.24 eV.", "Up to 8 eV, the mean ε₂ of the transitions between bands has a local peak of 38 at 0.7 eV. For light polarised along c, the ε₂ of the transitions between bands is already over 1 at 0.3 eV, the lowest energy that is looked at, so no onset is given. A clear window, in which it stays under 1 just above the plasmon, is looked for only where the plasmon lies under 5 eV.", "At 633 nm, depending on the polarisation, it reflects 60% across c and 70% along c, a contrast of 10 points.", "The absorption of a small sphere of it in water has no strong, clear peak between 0.5 and 5 eV, but rises to 104 μm² per μm³ by 5 eV. The sphere's plasmon needs ε₁ near −3.5 and a small ε₂.", "From 7.71 eV to 7.85 eV, ε₁ is negative for one polarisation and positive for another, and that is the widest of several such stretches. But to count as hyperbolic it has to be larger in size than ε₂ in both, and no such range is 0.05 eV wide. Within that stretch it comes nearest at 7.76 eV, where ε is 0.43 + 2.6i across c and −0.04 + 2.9i along c."]}, "run_times": {"this_property": ["r²SCAN single point with independent-particle optics (4 atoms, 1,024 k-points, 58 bands, k·p interpolation between the k-points): 47 s on 4 vCPUs (AMD EPYC)."]}}